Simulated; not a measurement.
{"formula": "ThSb", "space_group": "Pm-3m", "property": "plasma frequency and Fermi velocity", "method": {"name": "r²SCAN+rVV10", "program": "The DFT code and BoltzTraP2 26.3.1", "known_error": "In our tests on 28 metals, its plasma frequencies missed the measured ones by 13% in the median and were mostly too high, most of all in the magnets Fe and FeSn, at 1.7 and 2.6 times the measured."}, "notes": ["BoltzTraP2 interpolated the bands from 140 irreducible k-points. The sums over the Fermi surface are at 300 K, without spin–orbit coupling. The plasma frequency is Drude's, unscreened. All electrons are taken to have one mean free path λ, which isn't calculated. Correlations that make electrons heavier are left out.", "These are the figures of the magnetic order that is given, and can change much with that order.", "The remaining notes are on the crystal's structure and ground state.", "A real form can lie above another if it is made at high pressure or temperature. DFT can also misrank two forms, as r²SCAN puts rutile above anatase, and hcp Co above bcc."], "caution": "The crystal's structure or ground state is in some doubt; see the notes after the results.", "values": {"plasma_frequency_eV": 3.72, "rms_fermi_velocity_1e5_m_per_s": 5.44, "resistivity_times_mean_free_path_1e-16_ohm_m2": 20.2, "spin_polarisation_of_current_percent": 17}, "structure": {"cell": {"a": 3.858}, "sites": [["Th", "1a", 0, 0, 0], ["Sb", "1b", 0.5, 0.5, 0.5]], "relaxed_in": "r²SCAN+rVV10", "starting_structure": "a calculated one from the Materials Project"}, "ground_state": {"method": "r²SCAN+rVV10", "program": "dft", "energy_above_hull_meV_per_atom": 137, "magnetic_order": "ferromagnetic", "kind_of_order_is_decided_in_this_method": false}, "notes_on_the_results": {"notes": ["The mean plasma frequency is 2.85 eV for the majority spin and 2.39 eV for the minority spin, which add in squares. In these sums the two spins have 0.25 and 0.27 states per eV and atom, with root-mean-square velocities of 6.01 and 4.86 × 10⁵ m/s. With one relaxation time, the current's spin polarisation is 17%, in favour of the majority spin.", "The remaining notes are on the crystal's structure and ground state.", "The crystal lies 137 meV per atom above another structure of this formula, a measured one (COD 9008745) in space group Fm-3m.", "The magnetic order is undecided, since the lowest states are too close to rank with confidence. DFT often gives a metal weak moments that the real one lacks, so this one's may not be real."]}, "run_times": {"this_property": ["r²SCAN+rVV10 single point with band energies, 3 runs (2 atoms, 3,456 k-points, spin-polarised): from 17 s (bands at 60 k-points) to 20 s (bands at 140 k-points) on 4 vCPUs (AMD EPYC), summing to 56 s.", "BoltzTraP2, band interpolation and Boltzmann transport, 2 runs (2 atoms, 6 bands): 10 s (140 irreducible k-points) and 11 s (60 irreducible k-points) on 4 vCPUs (AMD EPYC).", "Together these used 5.1 vCPU-minutes."]}}